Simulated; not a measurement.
{"formula": "NdAgP4O12", "space_group": "P2_1/c", "property": "Bader charges", "method": {"name": "r²SCAN, with Bader's analysis of the density", "program": "our DFT code", "known_error": "In our tests on ten compounds of lanthanides with 4f in the core, our DFT code's charge on the lanthanide was 0.03 to 0.08 e higher than VASP's, and no other element's differed by more."}, "notes": ["Sites are numbered by element in the order of the structure's list, and are given only where an element's atoms differ by 0.05 e or more.", "A Bader charge is not an oxidation state: in a salt it's usually smaller, and in an alloy it also counts how the atoms share the space.", "Our own script averages the atoms' charges, and gives any maximum of the density on a bond between two like atoms of a non-metal or metalloid to those atoms.", "The remaining notes are on the crystal's structure and ground state.", "Nd is calculated as trivalent, with its 4f electrons held in the core, so their moment and levels are left out. Its PAW file is pslibrary's, regenerated with an added f projector that was set by agreement with VASP.", "r²SCAN puts Cu's and Ag's filled d levels too high, so such a compound's gap is typically 0.8 to 1.5 eV too narrow, and can close."], "values": {"mean_charges_e": {"Ag": 0.76, "Nd": 2.42, "P": 3.88, "O": -1.56}, "charges_of_unlike_sites_e": {"O1": -1.61, "O2": -1.61, "O3": -1.53, "O4": -1.53, "O5": -1.53, "O6": -1.55, "O7": -1.6, "O8": -1.53, "O9": -1.53, "O10": -1.6, "O11": -1.55, "O12": -1.54}, "mean_basin_volumes_Å3": {"Ag": 19.7, "Nd": 16.1, "P": 2.8, "O": 15.5}}, "structure": {"cell": {"a": 7.275, "b": 13.174, "c": 12.279, "beta": 125.76}, "sites": [["Ag", "4e", 0.0658, 0.2254, 0.067], ["Nd", "4e", 0.4631, 0.2167, 0.9767], ["P", "4e", 0.0078, 0.5994, 0.2548], ["P", "4e", 0.1147, 0.6142, 0.7365], ["P", "4e", 0.3418, 0.6273, 0.1949], ["P", "4e", 0.4328, 0.0888, 0.6988], ["O", "4e", 0.0778, 0.514, 0.7931], ["O", "4e", 0.0967, 0.622, 0.1654], ["O", "4e", 0.0945, 0.1428, 0.8968], ["O", "4e", 0.1937, 0.6044, 0.4015], ["O", "4e", 0.1963, 0.1647, 0.2964], ["O", "4e", 0.2141, 0.6902, 0.8462], ["O", "4e", 0.2968, 0.5795, 0.7105], ["O", "4e", 0.3259, 0.7102, 0.1068], ["O", "4e", 0.3494, 0.1597, 0.584], ["O", "4e", 0.3549, 0.5225, 0.1344], ["O", "4e", 0.365, 0.1079, 0.7904], ["O", "4e", 0.4791, 0.1321, 0.1581]], "relaxed_in": "r²SCAN", "starting_structure": "a measured one from the Crystallography Open Database"}, "ground_state": {"method": "r²SCAN", "program": "our DFT code", "energy_above_hull_meV_per_atom": 0, "magnetic_order_without_4f_moments": "none"}, "notes_on_the_results": {"notes": ["The basins leave out 2% of the cell, where the density is under 0.001 electrons per bohr³."]}, "run_times": {"this_property": ["Our DFT code, r²SCAN single point with Bader charges (72 atoms, 40 k-points): 86 s on 16 vCPUs (AMD EPYC)."]}}